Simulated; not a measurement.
{"formula": "Na2BaSi2O6", "space_group": "P2_1", "property": "lattice thermal conductivity", "of": {"temperature_K": 300}, "method": {"name": "the phonons' Boltzmann equation with three-phonon, four-phonon and isotope scattering, and wave-like tunnelling between branches, on forces from r²SCAN", "program": "The DFT code, phono3py 4.13 and FourPhonon 1.3, with our own scripts for the force constants", "known_error": "In our test of r²SCAN near 300 K on 7 crystals with such strongly damped phonons, it was typically a factor of 1.4 from the measured value, and mostly too low."}, "notes": ["The conductivity is a mean over directions, for the perfect lattice as it is at 0 K, whether or not that survives to this temperature.", "The force constants were fitted to the forces in 142 randomly displaced supercells, with Born charges found by perturbation theory with r²SCAN.", "The strongest bonds set the cubic forces' share, which says little of a loosely held atom.", "The carriers' medians are weighted by the heat that each mode carries, and that of the free path needn't be the product of the other two. These medians follow whichever modes still carry the heat, so more scattering can raise them.", "The carriers' speed along a direction is only its part that way, and the figures that name no direction are of the mean.", "Branches are counted from the lowest at each wavevector.", "The phonons' mesh has 405 wavevectors, and a listed mode's share of the heat is that of all its equivalent wavevectors together. The modes nearest Γ also stand for the longer waves that the mesh misses, so their shares, and those of the lowest frequencies, depend on the mesh. The four-phonon rates are sampled at random, so the lifetime and share of a mode that is scattered mostly that way can be far off.", "Tunnelling between branches is in the conductivity, and is left out of the shares of the heat and of the medians.", "An element's sites are numbered in the order in which the structure lists them.", "Wavevectors q are in the reciprocal axes of the conventional cell.", "The remaining notes are on the crystal's structure and ground state.", "The gap in r²SCAN is typically 20 to 30% too narrow, by our tests."], "caution": "Some of these results are doubtful; see the notes after them.", "structure": {"cell": {"a": 5.708, "b": 4.77, "c": 11.366, "beta": 91.47}, "sites": [["Na", "2a", 0.1818, -0.0022, 0.4851], ["Na", "2a", 0.3006, 0.5, 0.3211], ["Ba", "2a", 0.2518, 1.0121, 0.0971], ["Si", "2a", 0.2206, 0.9488, 0.8042], ["Si", "2a", 0.3218, 0.4567, 0.652], ["O", "2a", 0.0128, 0.5282, 0.1276], ["O", "2a", 0.1739, 0.6247, 0.7549], ["O", "2a", 0.2248, 0.5182, 0.5214], ["O", "2a", 0.2532, 0.1224, 0.679], ["O", "2a", 0.4024, 0.002, 0.3221], ["O", "2a", 0.4572, 0.9756, 0.8826]], "relaxed_in": "r²SCAN", "starting_structure": "a measured one from the Crystallography Open Database"}, "values": {"conductivity_W_per_m_K": 1.5, "conductivity_by_axis_W_per_m_K": {"a": 0.96, "b": 2.2, "c": 1.3}, "principal_conductivities_W_per_m_K": [0.93, 1.3, 2.2], "isotopically_pure_conductivity_W_per_m_K": 1.5, "conductivity_in_100_nm_grains_W_per_m_K": 1.3, "conductivity_by_axis_within_one_100_nm_grain_W_per_m_K": {"a": 0.87, "b": 2.0, "c": 0.99}, "frequency_below_which_heat_is_carried_in_100_nm_grains_cm-1": {"50%": 68, "90%": 652}, "percent_of_heat_by_the_lowest_three_branches_in_100_nm_grains": 45, "lattice_thermal_diffusivity_mm2_per_s": 0.69, "isochoric_heat_capacity_MJ_per_m3_K": 2.13, "heat_carriers": {"median_free_path_nm": 6.4, "median_speed_km_per_s": 2.4, "median_lifetime_ps": 2.8, "percent_of_heat_capacity_that_carries_half_the_heat": 0.92}, "heat_carriers_along_the_best_direction": {"median_speed_km_per_s": 2.0, "median_lifetime_ps": 1.5, "percent_of_heat_capacity_that_carries_half_the_heat": 2.2}, "heat_carriers_along_the_worst_direction": {"median_speed_km_per_s": 1.4, "median_lifetime_ps": 3.0, "percent_of_heat_capacity_that_carries_half_the_heat": 0.43}, "frequency_below_which_heat_is_carried_cm-1": {"50%": 56, "90%": 536}, "percent_of_heat_by_frequency_cm-1": {"0 to 100": 69, "100 to 200": 8, "200 to 300": 3, "300 to 400": 2, "400 to 500": 4, "500 to 600": 5, "600 to 700": 5, "over 700": 5}, "percent_of_heat_by_branch": {"1": 15, "2": 27, "3": 12, "4": 8, "5": 4, "6": 2, "7 to 66": 32}, "modes_that_carry_the_most_heat": [{"branch": 2, "at": "q = (0, 0, 1/5)", "equivalent_wavevectors": 2, "frequency_cm-1": 21, "speed_km_per_s": 3.3, "lifetime_ps": 70, "percent_of_heat": 7.3}, {"branch": 2, "at": "q = (0, 1/9, 0)", "equivalent_wavevectors": 2, "frequency_cm-1": 28, "speed_km_per_s": 3.7, "lifetime_ps": 26, "percent_of_heat": 4.9}, {"branch": 3, "at": "q = (0, 0, 1/5)", "equivalent_wavevectors": 2, "frequency_cm-1": 32, "speed_km_per_s": 5.2, "lifetime_ps": 9.0, "percent_of_heat": 2.3}, {"branch": 2, "at": "q = (1/9, 1/9, 0)", "equivalent_wavevectors": 4, "frequency_cm-1": 31, "speed_km_per_s": 3.1, "lifetime_ps": 11, "percent_of_heat": 2.2}, {"branch": 4, "at": "q = (0, 1/9, 1/5)", "equivalent_wavevectors": 4, "frequency_cm-1": 56, "speed_km_per_s": 4.7, "lifetime_ps": 4.5, "percent_of_heat": 2.1}, {"branch": 2, "at": "q = (1/9, 0, 0)", "equivalent_wavevectors": 2, "frequency_cm-1": 19, "speed_km_per_s": 3.0, "lifetime_ps": 17, "percent_of_heat": 1.6}, {"branch": 3, "at": "q = (1/9, 0, 0)", "equivalent_wavevectors": 2, "frequency_cm-1": 31, "speed_km_per_s": 4.5, "lifetime_ps": 7.0, "percent_of_heat": 1.5}, {"branch": 1, "at": "q = (0, 1/9, 0)", "equivalent_wavevectors": 2, "frequency_cm-1": 22, "speed_km_per_s": 2.7, "lifetime_ps": 14, "percent_of_heat": 1.4}], "heat_capacity_weighted_anharmonic_linewidth_percent_of_frequency": 4.1, "cubic_forces_at_classical_thermal_displacements_percent_of_harmonic": 15, "four_phonon_percent_of_heat_carrying_phonons_scattering": 18, "tunnelling_percent_of_conductivity": 27}, "ground_state": {"method": "r²SCAN", "program": "dft", "energy_above_hull_meV_per_atom": 8, "magnetic_order": "none"}, "notes_on_the_results": {"notes": ["The direction of the lowest principal value lies 16° from the normal to b and c.", "The conductivity would be 19% higher without four-phonon scattering, and 1% lower in the relaxation-time approximation.", "Our own correction for the longest sound waves, which phono3py's mesh samples poorly, gives 11% of the conductivity.", "The grains' walls are taken to scatter every phonon. The conductivity in grains includes 0.41 W/(m K) of tunnelling, which was calculated again with the walls' scattering added to the modes' widths. The values by axis within one grain include tunnelling.", "Tunnelling isn't calculated again for the mean values without four-phonon scattering and with one isotope of each element, but is held at 0.40 W/(m K).", "By the fitted force constants, the lowest optical mode at Γ is 53 cm⁻¹, moving the atoms mostly along a, with 40% of its kinetic energy on O (12% on O1), 34% on Ba and 17% on Na; and the lowest mode of the waves that double the cell, at q = (0, 0, 1/2), is 31 cm⁻¹, moving the atoms mostly along a, with 70% of its kinetic energy on Ba and 21% on O. Under 40 cm⁻¹ the fit can be off by tens of cm⁻¹, and can hide a weak instability. A mode can be low because its atoms are heavy, so these shares needn't show which atom is held most loosely.", "At 300 K its phonons are strongly damped. Heat then also shifts their frequencies, which is left out, and can change the value by a third or more.", "A separate calculation of its harmonic spectrum, by frozen waves, found no imaginary mode at its own wavevectors."]}, "run_times": {"this_property": ["Drawing of randomly displaced supercells: 3 s on 4 vCPUs (AMD EPYC).", "r²SCAN single point, 120 runs: from 7 s (88 atoms, 3 k-points) to 23 s (110 atoms, 6 k-points) on 16 vCPUs (AMD EPYC), summing to 23 min.", "r²SCAN single point, 26 runs: from 14 s (66 atoms, 3 k-points) to 24 s (88 atoms, 2 k-points) on 4 vCPUs (AMD EPYC), summing to 8.4 min.", "r²SCAN DFPT permittivity and Born charges with their ground state (22 atoms, 32 k-points, further k-points of its own for the field's response): 4 s on one H100 GPU.", "phono3py and FourPhonon, phonon Boltzmann transport with three-phonon scattering and randomly sampled four-phonon processes, after a fit of force constants to given forces (22 atoms, 405 three-phonon q-points): 18 min on 16 vCPUs (AMD EPYC).", "Together these used 11 vCPU-hours and 4 s of an H100."]}}